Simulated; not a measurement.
{"formula": "Rb3LaSm2S6", "space_group": "C2/m", "property": "electric field gradients and quadrupole couplings", "method": {"name": "r²SCAN+rVV10", "program": "our DFT code", "known_error": "In our tests on 74 crystals, 83 quadrupole couplings of various elements lay typically 10% from the measured ones, and within 25% four times in five, though small ones can be far off."}, "notes": ["The gradients are for atoms at rest. Vzz is the tensor's principal value of largest size. A coupling is the size of eQVzz/h, for the isotope's tabulated quadrupole moment Q (Stone, IAEA, INDC(NDS)-0833, 2021). A site's number counts its element's sites in the structure's order.", "Any hyperfine field from the 4f moments of Sm is left out.", "The remaining notes are on the crystal's structure and ground state.", "Sm is calculated as trivalent, with its 4f electrons held in the core, so their moment and levels are left out. Its PAW file is pslibrary's, regenerated with an added f projector that was set by agreement with VASP.", "Sm's empty 4f level may really lie below the conduction band, and narrow the gap.", "The gap in r²SCAN+rVV10 is usually too narrow, unless a real 4f level lies inside it."], "values": {"sites": {"Rb1": {"Vzz_1e21_V_per_m2": -5.61, "asymmetry": 0.0, "isotope": "87Rb", "quadrupole_coupling_size_MHz": 18.1, "highest_NQR_line_MHz": 9.05}, "Rb2": {"Vzz_1e21_V_per_m2": -5.52, "asymmetry": 0.02, "isotope": "87Rb", "quadrupole_coupling_size_MHz": 17.8, "highest_NQR_line_MHz": 8.91}, "La": {"Vzz_1e21_V_per_m2": 6.42, "asymmetry": 0.0, "Vzz_axis": "at 58° to its shortest bond (to S)", "isotope": "139La", "quadrupole_coupling_size_MHz": 32.0, "highest_NQR_line_MHz": 6.85}, "Sm": {"Vzz_1e21_V_per_m2": null}, "S1": {"Vzz_1e21_V_per_m2": -0.71, "asymmetry": 0.09, "isotope": "33S", "quadrupole_coupling_size_MHz": 1.2, "highest_NQR_line_MHz": 0.599}, "S2": {"Vzz_1e21_V_per_m2": -0.7, "asymmetry": 0.1, "isotope": "33S", "quadrupole_coupling_size_MHz": 1.18, "highest_NQR_line_MHz": 0.592}}}, "structure": {"cell": {"a": 7.252, "b": 12.56, "c": 7.991, "beta": 107.62}, "sites": [["Rb", "2a", 0, 0, 0], ["Rb", "4g", 0, 0.3343, 0], ["La", "2d", 0, 0.5, 0.5], ["Sm", "4h", 0, 0.1667, 0.5], ["S", "4i", 0.2255, 0, 0.6986], ["S", "8j", 0.2367, 0.3296, 0.6987]], "relaxed_in": "r²SCAN+rVV10", "starting_structure": "a calculated one from the Alexandria database"}, "ground_state": {"method": "r²SCAN+rVV10", "program": "our DFT code", "energy_above_hull_meV_per_atom": 2, "magnetic_order_without_4f_moments": "none"}, "notes_on_the_results": {"notes": ["In 10²¹ V/m², Vzz comes out as +4.51 (asymmetry 0.01) at Sm. That isn't given as a value, since the 4f electrons are frozen as a round shell, which leaves out their own gradient."]}, "run_times": {"this_property": ["Our DFT code, r²SCAN+rVV10 single point with electric field gradients (12 atoms, 108 k-points): 14 s on 16 vCPUs (Intel Xeon)."]}}